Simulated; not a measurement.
{"formula": "Cs2ZrTe3O12", "space_group": "R-3m", "property": "spin–orbit splittings at the band edges", "method": {"name": "r²SCAN with spin–orbit coupling", "program": "dft", "known_error": "In our tests on 11 semiconductors with no atom heavier than tellurium, r²SCAN's split-off energies were typically 5% under the measured ones (in Carrier and Wei, arXiv:cond-mat/0403409), while its gaps are usually too narrow, and its spin splittings have had only one test against measurement (Sakano et al., arXiv:1205.3005)."}, "notes": ["The bands, and so the gap, were made self-consistent with spin–orbit coupling, with no atom moved.", "The crystal has an inversion, which with time reversal keeps every level twofold, so no band's spins are split.", "Coordinates of k are in the reciprocal axes of the conventional cell.", "The remaining notes are on the crystal's structure and ground state.", "The gap in r²SCAN is typically 20 to 30% too narrow, by our tests."], "structure": {"cell": {"a": 7.257, "c": 18.295}, "sites": [["Cs", "6c", 0, 0, 0.3742], ["Zr", "3a", 0, 0, 0], ["Te", "9d", 0.5, 0, 0.5], ["O", "18h", 0.1305, 0.8695, 0.1877], ["O", "18h", 0.1334, 0.8666, 0.9331]], "relaxed_in": "r²SCAN", "starting_structure": "a calculated one from the Alexandria database"}, "values": {"r²SCAN_gap_without_the_coupling_eV": 2.48, "r²SCAN_gap_with_the_coupling_eV": 2.49, "valence_top_at": "near k = (0.17, 0, 1.42)", "conduction_bottom_at": "Γ", "valence_spin_splitting_meV": 0, "valence_spin_splitting_coefficient_α_eV_Å": 0, "conduction_spin_splitting_meV": 0, "conduction_spin_splitting_coefficient_α_eV_Å": 0}, "ground_state": {"method": "r²SCAN", "program": "dft", "energy_above_hull_meV_per_atom": 0, "magnetic_order": "none"}, "notes_on_the_results": {"notes": ["Without the coupling, neither edge is a threefold level that lies clear of the other bands, so no split-off energy is given."]}, "run_times": {"this_property": ["r²SCAN+SOC single point with band energies (18 atoms, 50 k-points, with a search for the band edges over many further k-points): 8 s on 16 vCPUs (AMD EPYC)."]}}